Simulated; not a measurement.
{"formula": "YPt2GaAl", "space_group": "I-4m2", "property": "optical response and colour of a metal", "method": {"name": "r²SCAN", "program": "dft", "known_error": "In our tests on 21 metals, its reflectance near 633 nm missed the measured one by 4 percentage points in the median, but by 19 to 28 in copper, TiN and AuAl₂, and in an earlier test by 38 in VN."}, "notes": ["The spectrum is that of independent particles, without local fields or spin–orbit coupling. The free electrons' damping isn't calculated, but taken as 0.1 eV. The transitions between bands are smeared by 0.1 eV, and their lifetimes, which would smooth peaks and dips, are left out.", "A reflectance is a flat surface's at normal incidence, and the colour is that of its mirror reflection in daylight. They and ε are means over polarisations. The film is free-standing and has that mean ε, and the sunlight is AM1.5G. The sphere is far smaller than the wavelength, and a value for a range is a mean over photon energy. The dip is the lowest clear local minimum from 390 to 750 nm, and its place is only rough.", "The lowest plasmon is taken as the first energy at which ε₁ rises through zero with an ε₂ under 2, or under 5 if that zero is sharp. The strongest peak of energy loss can lie far higher. Over 8 eV ε₁ often grazes zero, so the plasmon can be many eV wide, and another zero could have counted. Its energy hasn't been tested against measurement."], "structure": {"cell": {"a": 4.002, "c": 11.549}, "sites": [["Y", "2a", 0, 0, 0], ["Pt", "4e", 0, 0, 0.3837], ["Ga", "2c", 0, 0.5, 0.25], ["Al", "2d", 0, 0.5, 0.75]], "relaxed_in": "r²SCAN", "starting_structure": "a calculated one from the Alexandria database"}, "values": {"unscreened_plasma_energy_of_free_electrons_eV": 6.21, "least_unscreened_plasma_energy_over_polarisations_eV": 5.18, "polarisation_of_plasmon_and_onset": "across c", "lowest_plasmon_eV": 14.39, "interband_onset_eV": null, "reflectance_percent": {"450 nm": 35, "550 nm": 64, "633 nm": 73, "650 nm": 73}, "permittivity_at_633_nm": {"ε1": -12, "ε2": 10}, "dip_in_reflectance": {"wavelength_nm": 430, "reflectance_percent": 33}, "interband_ε2": {"0.5 eV": 63, "0.75 eV": 52, "1 eV": 28, "1.25 eV": 27, "1.5 eV": 18, "2 eV": 8.9, "3 eV": 7.8, "5 eV": 6.4}, "plasmonic_quality_−ε1/ε2_at_633_nm": 1.2, "colour_CIELAB": {"L*": 84, "a*": 1, "b*": 27, "C*": 27}, "sunlight_absorbed_by_an_opaque_piece_percent": 31, "daylight_through_a_10_nm_film_percent": 46, "width_of_hyperbolic_range_eV": 0.0, "absorption_of_a_small_sphere_in_water_um2_per_um3": {"400 to 700 nm": 29, "700 to 1350 nm": 3.6}, "mean_interband_ε2_from_800_to_2500_nm": 37}, "ground_state": {"method": "r²SCAN", "program": "dft", "energy_above_hull_meV_per_atom": 60, "magnetic_order": "none"}, "notes_on_the_results": {"notes": ["The free electrons' plasma energy is 6.21 eV (6.7 across c and 5.2 along c). The plasmon is given for light polarised across c, where the crystal conducts best. That polarisation's ε₁ first rises through zero at 2.80 eV, but with an ε₂ of 6.2 that is too damped to count as a plasmon. The lowest zero that is sharp, or has little loss, is the plasmon at 14.39 eV.", "Up to 8 eV, the mean ε₂ of the transitions between bands has local peaks of 11 at 3.6 eV and 7.0 at 5.4 eV. For light polarised across c, the ε₂ of the transitions between bands is already over 1 at 0.3 eV, the lowest energy that is looked at, so no onset is given. A clear window, in which it stays under 1 just above the plasmon, is looked for only where the plasmon lies under 5 eV.", "At 633 nm, depending on the polarisation, it reflects 70% across c and 79% along c, a contrast of 9 points.", "Between 0.5 and 5 eV, a small sphere of it in water absorbs with its most prominent peak at 2.49 eV, where its cross-section for each volume is 44 μm² per μm³ and ε is −3.6 + 5.8i for the polarisation that absorbs most. By 5 eV that cross-section has risen further, to 60. The sphere's plasmon needs ε₁ near −3.5 and a small ε₂.", "From 6.71 eV to 7.80 eV, ε₁ is negative for one polarisation and positive for another, and that is the widest of several such stretches. But to count as hyperbolic it has to be larger in size than ε₂ in both, and no such range is 0.05 eV wide. Within that stretch it comes nearest at 7.48 eV, where ε is −0.65 + 4.5i across c and 1.2 + 4.9i along c."]}, "run_times": {"this_property": ["r²SCAN single point with independent-particle optics (5 atoms, 800 k-points, 400-point k-mesh for the optics, 77 bands, k·p interpolation between the k-points): 50 s on 4 vCPUs (AMD EPYC)."]}}